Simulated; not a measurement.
{"formula": "SrCaNi4", "space_group": "F-43m", "property": "relaxed structure and formation energy", "method": {"name": "r²SCAN", "program": "dft", "known_error": "On magnetic metals in our tests, it missed measured formation enthalpies by 0.08 eV per atom and volumes by 2% on average. Its competing phases and elements may have used any of our builds. Put on one zero, their energies agreed within 0.13 meV per atom in nine of ten, but about one magnetic run in fifty ended in another state."}, "notes": ["A learned potential took the relaxation's first steps, and DFT finished it. No distortion of lower symmetry was looked for, except any that an order of spins or orbitals brings, so the crystal may be unstable against one.", "The hull is built from a list of measured and predicted phases of these elements, in the same method. Most of those were relaxed by a learned potential and then loosely by DFT, which in a few left the potential's cell as it was.", "In our tests the cohesive energies of 22 transition metals missed by 0.4 eV per atom on average, and a compound carries its elements' errors in proportion.", "The states at the Fermi level are averaged over about 0.1 eV.", "Our list of phases has no other structure of this formula, so none was compared."], "caution": "Some of these results are doubtful; see the notes after them.", "values": {"formation_energy_eV_per_atom": -0.001, "energy_above_hull_meV_per_atom": 90, "cohesive_energy_eV_per_atom": 3.75, "band_gap_eV": 0.0, "states_at_fermi_level_per_eV_per_atom": 0.8, "unenhanced_sommerfeld_coefficient_mJ_per_K2_per_mol_of_atoms": 1.89, "density_g_per_cm3": 6.35, "volume_Å3_per_atom": 15.8, "magnetic_order": "ferromagnetic", "kind_of_order_is_decided_in_this_method": false, "net_moment_μB_per_formula_unit": 0.65, "dimensions_of_bonding": 3, "is_polar": false, "nearest_neighbours_Å": {"Ni–Ni": 2.54, "Ca–Ni": 3.0, "Sr–Ni": 3.0}, "neighbours": {"Sr": "12 Ni at 3.00 Å and 4 Ca at 3.13 Å", "Ca": "12 Ni at 3.00 Å and 4 Sr at 3.13 Å", "Ni": "6 Ni (3 at 2.54 and 3 at 2.58 Å), 3 Ca at 3.00 Å and 3 Sr at 3.00 Å [icosahedron]"}, "lowest_mixture_of_other_formulas": [{"formula": "CaNi3", "space_group": "R-3m", "share_of_atoms": 0.667, "formation_energy_eV_per_atom": -0.115, "structure_is_from": "the Materials Project"}, {"formula": "Sr2Ni3", "space_group": "P-3m1", "share_of_atoms": 0.278, "formation_energy_eV_per_atom": -0.048, "structure_is_from": "OQMD"}, {"formula": "Sr", "share_of_atoms": 0.056}], "energy_above_that_mixture_meV_per_atom": 90}, "structure": {"cell": {"a": 7.238}, "sites": [["Sr", "4a", 0, 0, 0], ["Ca", "4c", 0.25, 0.25, 0.25], ["Ni", "16e", 0.6242, 0.6242, 0.6242]], "relaxed_in": "r²SCAN", "before_relaxation": {"source": "a calculated one from the Alexandria database", "space_group": "F-43m", "cell": {"a": 7.318}, "sites": [["Sr", "4a", 0, 0, 0], ["Ca", "4c", 0.25, 0.25, 0.25], ["Ni", "16e", 0.6243, 0.6243, 0.6243]]}}, "notes_on_the_results": {"notes": ["The formation energy is relative to fcc Sr (ferromagnetic in r²SCAN, unlike the real metal; the moments lower that metal by about 8 meV per Sr atom), fcc Ca and ferromagnetic fcc Ni.", "The relaxed crystal is itself among the listed phases, one built by analogy with a form of CaMgNi₄.", "The magnetic order is undecided, since the lowest states are too close to rank with confidence. DFT often gives a metal weak moments that the real one lacks, so this one's may not be real."]}, "run_times": {"relaxation_and_ground_state": ["The learned potential PET-OMat, first guess at the structure, which DFT may not use (6 atoms): 9 s on 4 vCPUs (Intel Xeon).", "r²SCAN single point, 12 runs: from 5 s (6 atoms, 8×8×8 k-mesh, light settings) to 44 s (6 atoms, 8×8×8 k-mesh, spin-polarised, light settings) on 4 vCPUs, summing to 3.3 min.", "r²SCAN single point (12 atoms, 256 k-points, spin-polarised, light settings): 12 s on 16 vCPUs (AMD EPYC).", "r²SCAN relaxation (6 atoms, 432 k-points, 5 steps): 12 s on 4 vCPUs (Intel Xeon).", "r²SCAN single point with band energies (6 atoms, 1,024 k-points, bands at 96 k-points, spin-polarised): 41 s on 4 vCPUs (Intel Xeon).", "Together these used 20 vCPU-minutes."]}}